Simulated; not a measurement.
{"formula": "CrS2", "space_group": "P-3m1", "property": "optical response and colour of a metal", "method": {"name": "r²SCAN+rVV10", "program": "dft", "known_error": "In our tests on 21 metals, its reflectance near 633 nm missed the measured one by 4 percentage points in the median, but by 19 to 28 in copper, TiN and AuAl₂, and in an earlier test by 38 in VN."}, "notes": ["The spectrum is that of independent particles, without local fields or spin–orbit coupling. The free electrons' damping isn't calculated, but taken as 0.1 eV. The transitions between bands are smeared by 0.1 eV, and their lifetimes, which would smooth peaks and dips, are left out.", "A reflectance is a flat surface's at normal incidence, and the colour is that of its mirror reflection in daylight. They and ε are means over polarisations. The film is free-standing and has that mean ε, and the sunlight is AM1.5G. The sphere is far smaller than the wavelength, and a value for a range is a mean over photon energy. The dip is the lowest clear local minimum from 390 to 750 nm, and its place is only rough.", "These are the figures of the magnetic order that is given, and can change much with that order. The plasma energy and colour can be far off if the moments are false. Local fields would change ε most for light polarised perpendicular to its layers.", "The lowest plasmon is taken as the first energy at which ε₁ rises through zero with an ε₂ under 2, or under 5 if that zero is sharp. The strongest peak of energy loss can lie far higher. Over 8 eV ε₁ often grazes zero, so the plasmon can be many eV wide, and another zero could have counted. Its energy hasn't been tested against measurement.", "The remaining notes are on the crystal's structure and ground state.", "Without a U, r²SCAN+rVV10 can turn an insulating sulfide or selenide with moments into a metal, as r²SCAN did GaV₄S₈ in our tests, though most such metals had no gap in HSE06 either.", "r²SCAN+rVV10 can give a metal moments that are too large, or that the real one lacks, and can choose the wrong order."], "structure": {"cell": {"a": 3.35, "c": 5.318}, "sites": [["Cr", "1a", 0, 0, 0], ["S", "2d", "1/3", "2/3", 0.2515]], "relaxed_in": "r²SCAN+rVV10", "starting_structure": "a calculated one from the Materials Project"}, "values": {"unscreened_plasma_energy_of_free_electrons_eV": 3.56, "least_unscreened_plasma_energy_over_polarisations_eV": 3.18, "polarisation_of_plasmon_and_onset": "across c", "lowest_plasmon_eV": 22.06, "interband_onset_eV": null, "reflectance_percent": {"450 nm": 33, "550 nm": 30, "633 nm": 29, "650 nm": 28}, "permittivity_at_633_nm": {"ε1": 5.2, "ε2": 6.7}, "dip_in_reflectance": {"wavelength_nm": 720, "reflectance_percent": 26}, "interband_ε2": {"0.5 eV": 24, "0.75 eV": 16, "1 eV": 15, "1.25 eV": 13, "1.5 eV": 7.0, "2 eV": 6.8, "3 eV": 11, "5 eV": 8.3}, "colour_CIELAB": {"L*": 62, "a*": 2, "b*": -4, "C*": 4}, "sunlight_absorbed_by_an_opaque_piece_percent": 59, "daylight_through_a_10_nm_film_percent": 49, "width_of_hyperbolic_range_eV": 0.0, "absorption_of_a_small_sphere_in_water_um2_per_um3": {"400 to 700 nm": 13, "700 to 1350 nm": 13}, "mean_interband_ε2_from_800_to_2500_nm": 14}, "ground_state": {"method": "r²SCAN+rVV10", "program": "dft", "energy_above_hull_meV_per_atom": 120, "magnetic_order": "ferromagnetic"}, "notes_on_the_results": {"notes": ["The free electrons' plasma energy is 3.56 eV (3.7 across c and 3.2 along c). The plasmon is given for light polarised across c, where the crystal conducts best. That polarisation's ε₁ first rises through zero at 1.59 eV, but with an ε₂ of 7.3 that is too damped to count as a plasmon. The lowest zero that is sharp, or has little loss, is the plasmon at 22.06 eV.", "Up to 8 eV, the mean ε₂ of the transitions between bands has a local peak of 11 at 3.2 eV. For light polarised across c, the ε₂ of the transitions between bands is already over 1 at 0.3 eV, the lowest energy that is looked at, so no onset is given. A clear window, in which it stays under 1 just above the plasmon, is looked for only where the plasmon lies under 5 eV.", "Between 0.5 and 5 eV, a small sphere of it in water absorbs with its most prominent peak at 1.54 eV, where its cross-section for each volume is 19 μm² per μm³ and ε is 0.28 + 5.3i for the polarisation that absorbs most. By 5 eV that cross-section has risen further, to 58. The sphere's plasmon needs ε₁ near −3.5 and a small ε₂.", "From 4.49 eV to 5.56 eV, ε₁ is negative for one polarisation and positive for another, and that is the widest of several such stretches. But to count as hyperbolic it has to be larger in size than ε₂ in both, and no such range is 0.05 eV wide. Within that stretch it comes nearest at 4.99 eV, where ε is −1.4 + 7.5i across c and 1.9 + 10i along c."]}, "run_times": {"this_property": ["r²SCAN+rVV10 single point with independent-particle optics (3 atoms, 6,400 k-points, 22 empty bands, spin-polarised): 2.4 min on 16 vCPUs (AMD EPYC)."]}}